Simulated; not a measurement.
{"material": "amorphous SiO₂/largely crystalline HfO₂ with an oxide layer of 50% Ta and 50% V", "family": "dipole layers between amorphous silica and largely crystalline hafnia", "design": {"dopant": "Ta", "codopant": "V", "share": 50}, "added_cations_1e14_per_cm2": {"Ta": 3.63, "V": 3.63}, "method": "Learned potentials made this structure. NEP89 quenched the two films, and PET-MAD relaxed them, and then, with every mass set to 25 u, melted the middle of the stack at 5000 K, held it at 3200 K for 4.5 ps, cooled it to 1400 K in 9 ps and then to 100 K, and relaxed it. r²SCAN at 500 eV (PAW, Γ point, dipole correction) then relaxed it for up to 12 steps, towards 0.12 eV/Å. Atoms tagged 0 stayed where the potentials put them, and those tagged 2 moved as one body. The undoped stacks' and crystalline oxides' values were calculated beforehand in the DFT code, with the same PAW files. A threshold shift is the vacuum step of a blank, which is the same stack with a layer of HfO₂, less this stack's.", "check_against_measurements": "This method missed its check: for six elements, differences between mean shifts were 0.32 V off, where 0.25 was allowed and predicting no change gives 0.44. That supports a large change's direction, and not its size. The other quantities are unchecked. No measured shift was compared for V.", "limits": "There is no silicon channel, gate metal or fixed charge, and the layer was put at the interface by hand. The potentials have no explicit long-range electrostatics. PET-MAD's energies favour large dipoles more than r²SCAN's do, so it probably exaggerates differences between layers. The slab's free faces can set its gap. The melt's height is fixed by an assumed volume for each oxide, which the added thickness mostly repeats.", "note": "This is one small glass. Its step scatters from glass to glass by 0.6 to 1.2 V, depending on the layer, so only the mean of many is a prediction. A state's shares are as the DFT code divides it among the atoms, and another division would give other shares.", "zero_of_the_shifts": "The blank only adds HfO₂ to HfO₂, which should shift nothing, yet its vacuum step lies 0.26 ± 0.05 V from that of the stack with no layer, for an unknown cause. So the zero of these shifts is unsure by about that much, and those from the blank were mostly more negative than the measured ones.", "threshold_shift_of_all_cells_V": {"mean": -0.324, "standard_error": 0.056, "cells": 124, "mean_from_the_stack_with_no_layer": -0.07}, "r2SCAN": {"vacuum_step_hafnia_less_silica_eV": -1.293, "slab_gap_eV": 2.315, "highest_filled_state_shares": {"O": 0.96, "Si": 0.0, "Hf": 0.04, "Ta": 0.0, "V": 0.0}, "lowest_empty_state_shares": {"O": 0.28, "Si": 0.0, "Hf": 0.03, "Ta": 0.02, "V": 0.67}, "threshold_shift_V": -0.548, "largest_force_left_eV_per_angstrom": 0.105, "dopants": {"Ta": {"effective_coordination_number": 4.6, "oxygen_bond_angstrom": 1.916, "share_of_its_oxygens_on_Si": 0.2, "share_of_its_oxygens_on_Hf": 0.7}, "V": {"effective_coordination_number": 3.79, "oxygen_bond_angstrom": 1.696, "share_of_its_oxygens_on_Si": 0.33, "share_of_its_oxygens_on_Hf": 0.27}}, "Si_O_Si_bridges": 41, "oxygens_on_one_Si": 14, "O_O_bonds": 0}, "structure_from_the_learned_potentials": {"cell_angstrom": [10.5, 10.5, 30.0], "elements": "O Si O Si O O Si Si O Si O Si O O O O Si O O O O Si Si O O O Si O O O O O Si O O O O Si O O O O Si O O Si Si Si O O O Si O O Si O O O O O O Si Si O O O O O Si Si Si Si O Hf O O Hf O O O Hf Hf O O O Hf O Hf O Hf O O Hf O O O O Hf O O O O O Hf Hf O O Hf Hf O O Hf Hf O Hf O O Hf O O O O O O O O Hf O Hf O Hf O O O O O O Hf O O O Hf Hf Hf Ta O V O O O O O O V V O O O O O O O Ta Ta O O O V O O Ta O", "tags": "0011100001111100010101111001100101010111011010111111001101100000000000111122222221121211112122221211111121212222222221211112222111221212111121111111111111111111111111111111", "positions_angstrom": [[10.264, 2.8, 5.464], [2.263, 7.018, 7.008], [2.356, 10.012, 15.653], [7.697, 5.576, 14.901], [3.386, 9.009, 10.24], [3.798, 2.827, 8.253], [10.419, 5.594, 7.503], [8.931, 3.667, 5.972], [3.517, 6.931, 6.005], [4.223, 4.542, 13.506], [5.882, 2.01, 9.624], [4.338, 2.491, 9.712], [6.332, 1.831, 13.478], [3.475, 1.25, 10.334], [2.628, 7.058, 8.588], [5.298, 7.05, 7.829], [6.586, 6.3, 8.421], [4.965, 8.367, 14.458], [7.691, 7.498, 8.486], [8.927, 6.493, 10.603], [1.378, 5.684, 6.825], [1.188, 8.134, 12.199], [3.925, 10.326, 11.025], [8.906, 2.762, 9.954], [10.36, 0.864, 10.354], [4.754, 1.205, 6.312], [3.985, 2.627, 6.648], [7.862, 0.375, 9.875], [3.52, 10.416, 12.574], [5.816, 10.239, 8.282], [1.142, 0.468, 6.094], [2.23, 8.279, 13.414], [9.658, 3.0, 8.534], [1.694, 7.094, 11.052], [2.437, 2.69, 6.1], [4.69, 0.431, 14.907], [10.167, 6.987, 8.28], [7.766, 1.135, 13.7], [5.372, 4.998, 12.447], [5.544, 10.237, 10.901], [7.506, 3.908, 5.186], [0.613, 3.201, 14.391], [6.292, 0.439, 9.65], [3.308, 9.922, 7.404], [7.567, 10.22, 14.471], [5.055, 7.336, 6.242], [0.337, 9.896, 9.957], [9.073, 7.49, 9.326], [6.338, 5.597, 9.885], [0.102, 4.885, 12.268], [9.561, 8.908, 9.85], [5.28, 1.911, 14.726], [1.452, 8.335, 6.5], [1.031, 9.946, 8.5], [2.979, 7.442, 10.109], [4.285, 3.9, 10.463], [5.306, 8.948, 6.018], [4.163, 6.554, 10.704], [4.307, 3.12, 14.258], [5.923, 6.235, 5.376], [10.247, 4.506, 8.686], [1.723, 9.815, 7.079], [6.281, 4.722, 5.947], [6.855, 5.044, 7.437], [4.933, 3.802, 6.019], [8.547, 2.899, 7.355], [9.44, 5.187, 6.282], [0.447, 2.175, 7.949], [0.943, 2.064, 6.379], [4.836, 10.209, 6.976], [5.077, 5.253, 10.854], [8.87, 1.327, 10.707], [0.729, 5.225, 21.242], [7.665, 9.482, 19.232], [0.762, 6.444, 24.75], [0.756, 8.886, 24.812], [9.511, 2.498, 24.389], [2.507, 6.493, 22.792], [4.257, 6.443, 24.749], [2.508, 1.246, 22.808], [2.507, 7.739, 24.381], [9.638, 6.39, 20.713], [3.118, 10.243, 18.844], [9.508, 9.218, 22.999], [2.773, 4.438, 12.709], [6.01, 2.498, 24.39], [7.701, 0.183, 21.132], [6.158, 4.971, 20.083], [8.738, 7.755, 19.483], [2.591, 0.835, 20.506], [6.005, 6.497, 22.791], [5.114, 8.842, 17.102], [0.76, 5.081, 23.274], [2.508, 3.964, 22.992], [7.759, 8.886, 24.814], [0.759, 3.643, 24.808], [4.372, 5.303, 21.038], [9.508, 7.742, 24.382], [9.912, 2.95, 20.101], [4.009, 2.312, 20.073], [2.656, 7.35, 16.567], [7.825, 5.429, 21.117], [4.306, 10.444, 21.185], [9.566, 1.09, 20.661], [4.258, 10.332, 23.29], [3.181, 2.098, 16.975], [9.511, 6.494, 22.795], [6.598, 3.856, 17.014], [7.76, 10.334, 23.292], [6.01, 3.968, 22.995], [7.76, 1.201, 24.767], [2.509, 2.496, 24.39], [0.758, 10.333, 23.291], [9.512, 3.964, 22.99], [7.762, 5.08, 23.271], [0.762, 1.199, 24.767], [4.257, 8.884, 24.81], [1.792, 0.602, 17.218], [4.26, 1.198, 24.765], [10.384, 7.017, 17.151], [5.027, 3.973, 18.313], [6.329, 4.821, 15.294], [0.754, 0.134, 21.129], [6.01, 9.222, 23.002], [7.762, 3.643, 24.805], [6.009, 1.25, 22.808], [6.008, 7.74, 24.381], [7.733, 8.803, 17.324], [1.347, 7.869, 18.116], [0.117, 1.36, 16.379], [4.258, 5.08, 23.273], [2.508, 9.219, 22.999], [6.68, 3.079, 20.241], [9.509, 1.245, 22.809], [1.235, 5.793, 14.645], [7.757, 6.446, 24.745], [6.048, 8.175, 19.766], [2.505, 6.12, 20.59], [6.011, 2.224, 16.134], [2.833, 4.634, 16.716], [4.258, 3.641, 24.806], [6.54, 8.913, 15.561], [5.815, 1.351, 20.654], [8.505, 6.893, 17.554], [3.206, 3.266, 18.424], [1.084, 9.511, 11.345], [1.165, 4.565, 13.388], [9.443, 5.337, 18.925], [0.872, 7.371, 20.025], [8.772, 4.825, 15.904], [10.246, 7.696, 12.798], [5.943, 0.153, 19.037], [8.435, 2.994, 17.629], [2.679, 5.91, 15.702], [8.745, 6.912, 12.296], [2.317, 4.755, 19.203], [1.734, 1.932, 19.045], [7.636, 8.025, 12.401], [0.733, 9.633, 18.01], [8.564, 2.151, 14.715], [3.98, 5.777, 14.558], [3.325, 7.548, 19.253], [9.888, 2.912, 15.773], [3.495, 9.506, 14.249], [6.972, 5.584, 18.253], [9.059, 0.353, 18.976], [0.403, 3.723, 17.395], [9.713, 3.699, 18.582], [8.556, 1.215, 12.284], [8.177, 5.591, 13.378], [4.629, 8.962, 18.855], [7.595, 7.101, 15.536]]}, "structure_after_r2SCAN": {"cell_angstrom": [10.5, 10.5, 30.0], "elements": "O Si O Si O O Si Si O Si O Si O O O O Si O O O O Si Si O O O Si O O O O O Si O O O O Si O O O O Si O O Si Si Si O O O Si O O Si O O O O O O Si Si O O O O O Si Si Si Si O Hf O O Hf O O O Hf Hf O O O Hf O Hf O Hf O O Hf O O O O Hf O O O O O Hf Hf O O Hf Hf O O Hf Hf O Hf O O Hf O O O O O O O O Hf O Hf O Hf O O O O O O Hf O O O Hf Hf Hf Ta O V O O O O O O V V O O O O O O O Ta Ta O O O V O O Ta O", "tags": "0011100001111100010101111001100101010111011010111111001101100000000000111122222221121211112122221211111121212222222221211112222111221212111121111111111111111111111111111111", "positions_angstrom": [[10.264, 2.8, 5.464], [2.263, 7.018, 7.008], [2.48, 10.355, 15.582], [7.655, 5.819, 14.898], [3.431, 9.004, 10.275], [3.798, 2.827, 8.253], [10.419, 5.594, 7.503], [8.931, 3.667, 5.972], [3.517, 6.931, 6.005], [4.24, 4.535, 13.48], [5.898, 2.017, 9.607], [4.354, 2.489, 9.702], [6.409, 1.963, 13.479], [3.505, 1.238, 10.326], [2.628, 7.058, 8.588], [5.298, 7.05, 7.829], [6.586, 6.3, 8.421], [4.992, 8.436, 14.489], [7.691, 7.498, 8.486], [8.929, 6.535, 10.614], [1.378, 5.684, 6.825], [1.216, 8.209, 12.208], [3.978, 10.334, 11.028], [8.9, 2.795, 9.95], [10.37, 0.893, 10.334], [4.754, 1.205, 6.312], [3.985, 2.627, 6.648], [7.886, 0.394, 9.872], [3.629, 10.483, 12.596], [5.816, 10.239, 8.282], [1.142, 0.468, 6.094], [2.254, 8.398, 13.43], [9.658, 3.0, 8.534], [1.721, 7.139, 11.089], [2.437, 2.69, 6.1], [4.969, 0.435, 14.958], [10.167, 6.987, 8.28], [7.855, 1.283, 13.688], [5.402, 4.968, 12.426], [5.592, 10.247, 10.895], [7.506, 3.908, 5.186], [0.642, 3.377, 14.434], [6.317, 0.45, 9.636], [3.308, 9.922, 7.404], [7.703, 10.368, 14.44], [5.055, 7.336, 6.242], [0.344, 9.922, 9.952], [9.078, 7.508, 9.319], [6.347, 5.601, 9.884], [0.11, 4.905, 12.2], [9.578, 8.922, 9.852], [5.396, 1.996, 14.761], [1.452, 8.335, 6.5], [1.031, 9.946, 8.5], [2.995, 7.443, 10.113], [4.294, 3.894, 10.45], [5.306, 8.948, 6.018], [4.16, 6.531, 10.705], [4.338, 3.133, 14.274], [5.923, 6.235, 5.376], [10.247, 4.506, 8.686], [1.723, 9.815, 7.079], [6.281, 4.722, 5.947], [6.855, 5.044, 7.437], [4.933, 3.802, 6.019], [8.547, 2.899, 7.355], [9.44, 5.187, 6.282], [0.447, 2.175, 7.949], [0.943, 2.064, 6.379], [4.836, 10.209, 6.976], [5.089, 5.238, 10.844], [8.886, 1.366, 10.69], [0.841, 5.532, 21.173], [7.783, 9.777, 19.141], [0.889, 6.766, 24.681], [0.884, 9.208, 24.743], [9.638, 2.82, 24.32], [2.635, 6.815, 22.722], [4.384, 6.765, 24.679], [2.636, 1.568, 22.738], [2.635, 8.061, 24.311], [9.741, 6.695, 20.637], [3.248, 10.621, 18.8], [9.635, 9.54, 22.929], [2.792, 4.405, 12.685], [6.138, 2.82, 24.32], [7.825, 0.499, 21.056], [6.27, 5.279, 20.034], [8.816, 8.041, 19.402], [2.715, 1.171, 20.469], [6.132, 6.819, 22.722], [5.128, 9.103, 17.134], [0.888, 5.402, 23.204], [2.636, 4.286, 22.923], [7.887, 9.208, 24.744], [0.886, 3.964, 24.739], [4.473, 5.612, 20.977], [9.636, 8.064, 24.313], [9.995, 3.246, 20.065], [4.12, 2.635, 20.033], [2.731, 7.614, 16.36], [7.938, 5.722, 21.056], [4.433, 10.734, 21.101], [9.693, 1.366, 20.592], [4.386, 10.654, 23.22], [3.286, 2.4, 16.927], [9.639, 6.816, 22.726], [6.671, 4.099, 16.972], [7.887, 10.656, 23.223], [6.138, 4.29, 22.925], [7.887, 1.522, 24.697], [2.636, 2.818, 24.321], [0.886, 10.654, 23.221], [9.64, 4.286, 22.921], [7.889, 5.402, 23.202], [0.889, 1.521, 24.697], [4.384, 9.206, 24.741], [1.926, 0.882, 17.198], [4.387, 1.52, 24.696], [10.423, 7.276, 17.034], [5.097, 4.263, 18.246], [6.296, 5.032, 15.266], [0.884, 0.436, 21.072], [6.137, 9.544, 22.933], [7.89, 3.965, 24.735], [6.137, 1.572, 22.738], [6.135, 8.062, 24.311], [7.766, 9.085, 17.25], [1.44, 8.054, 17.975], [0.179, 1.564, 16.405], [4.386, 5.402, 23.204], [2.635, 9.54, 22.93], [6.798, 3.382, 20.138], [9.637, 1.567, 22.74], [1.277, 5.974, 14.483], [7.884, 6.767, 24.675], [6.16, 8.52, 19.767], [2.606, 6.424, 20.528], [6.12, 2.412, 16.143], [2.815, 4.904, 16.642], [4.385, 3.963, 24.737], [6.502, 9.227, 15.547], [5.95, 1.659, 20.58], [8.544, 7.161, 17.461], [3.291, 3.564, 18.384], [1.125, 9.57, 11.329], [1.181, 4.647, 13.332], [9.515, 5.628, 18.861], [0.958, 7.631, 19.901], [8.694, 5.069, 15.951], [10.264, 7.796, 12.792], [6.079, 0.482, 18.968], [8.508, 3.208, 17.61], [2.704, 6.12, 15.559], [8.75, 7.039, 12.283], [2.418, 5.091, 19.112], [1.82, 2.246, 19.011], [7.653, 8.169, 12.335], [0.932, 9.838, 17.918], [8.623, 2.324, 14.695], [3.99, 5.846, 14.438], [3.401, 7.873, 19.204], [9.907, 3.074, 15.803], [3.542, 9.583, 14.258], [7.043, 5.856, 18.215], [9.244, 0.59, 18.913], [0.441, 3.98, 17.361], [9.761, 3.984, 18.553], [8.625, 1.318, 12.27], [8.195, 5.758, 13.393], [4.711, 9.286, 18.89], [7.564, 7.346, 15.498]]}, "run_times": ["melt and quench of 2 cells with the learned potential PET-MAD, 64 runs (172 atoms): 1,992 to 7,139 s each on 4 vCPUs (AMD EPYC, Intel Xeon).", "r²SCAN relaxation, 128 runs (172 atoms): 123 to 1,000 s each on 16 vCPUs (AMD EPYC, Intel Xeon).", "HSE06 single point, 4 runs (172 atoms): 624 to 1,039 s each on 16 vCPUs (AMD EPYC, Intel Xeon)."]}